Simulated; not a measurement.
{"material": "amorphous SiO₂/largely crystalline HfO₂ with an oxide layer of 75% Ga and 25% Ba", "family": "dipole layers between amorphous silica and largely crystalline hafnia", "design": {"dopant": "Ga", "codopant": "Ba", "share": 25}, "added_cations_1e14_per_cm2": {"Ba": 1.81, "Ga": 5.44}, "method": "Learned potentials made this structure. NEP89 quenched the two films, and PET-MAD relaxed them, and then, with every mass set to 25 u, melted the middle of the stack at 5000 K, held it at 3200 K for 4.5 ps, cooled it to 1400 K in 9 ps and then to 100 K, and relaxed it. r²SCAN at 500 eV (PAW, Γ point, dipole correction) then relaxed it for up to 12 steps, towards 0.12 eV/Å. Atoms tagged 0 stayed where the potentials put them, and those tagged 2 moved as one body. The undoped stacks' and crystalline oxides' values were calculated beforehand in the DFT code, with the same PAW files. A threshold shift is the vacuum step of a blank, which is the same stack with a layer of HfO₂, less this stack's.", "check_against_measurements": "This method missed its check: for six elements, differences between mean shifts were 0.32 V off, where 0.25 was allowed and predicting no change gives 0.44. That supports a large change's direction, and not its size. The other quantities are unchecked. No measured shift was compared for Ba. No measured shift was compared for Ga.", "limits": "There is no silicon channel, gate metal or fixed charge, and the layer was put at the interface by hand. The potentials have no explicit long-range electrostatics. PET-MAD's energies favour large dipoles more than r²SCAN's do, so it probably exaggerates differences between layers. The slab's free faces can set its gap. The melt's height is fixed by an assumed volume for each oxide, which the added thickness mostly repeats.", "note": "This is one small glass. Its step scatters from glass to glass by 0.6 to 1.2 V, depending on the layer, so only the mean of many is a prediction. A state's shares are as the DFT code divides it among the atoms, and another division would give other shares.", "zero_of_the_shifts": "The blank only adds HfO₂ to HfO₂, which should shift nothing, yet its vacuum step lies 0.26 ± 0.05 V from that of the stack with no layer, for an unknown cause. So the zero of these shifts is unsure by about that much, and those from the blank were mostly more negative than the measured ones.", "threshold_shift_of_all_cells_V": {"mean": -0.39, "standard_error": 0.079, "cells": 128, "mean_from_the_stack_with_no_layer": -0.126}, "r2SCAN": {"vacuum_step_hafnia_less_silica_eV": -1.151, "slab_gap_eV": 3.759, "highest_filled_state_shares": {"O": 0.94, "Si": 0.01, "Hf": 0.03, "Ba": 0.0, "Ga": 0.02}, "lowest_empty_state_shares": {"O": 0.39, "Si": 0.0, "Hf": 0.61, "Ba": 0.0, "Ga": 0.0}, "threshold_shift_V": -0.703, "largest_force_left_eV_per_angstrom": 0.113, "dopants": {"Ba": {"effective_coordination_number": 7.21, "oxygen_bond_angstrom": 2.796, "share_of_its_oxygens_on_Si": 0.53, "share_of_its_oxygens_on_Hf": 0.27}, "Ga": {"effective_coordination_number": 4.0, "oxygen_bond_angstrom": 1.861, "share_of_its_oxygens_on_Si": 0.38, "share_of_its_oxygens_on_Hf": 0.31}}, "Si_O_Si_bridges": 42, "oxygens_on_one_Si": 11, "O_O_bonds": 0}, "structure_from_the_learned_potentials": {"cell_angstrom": [10.5, 10.5, 29.0], "elements": "O O O O O O O O O O Si O O Si O Si O Si Si Si O O Si O Si Si O O O O O O O O O Si Si Si Si O O O O Si Si Si Si O O O O O O Si O Si Si Si O Si Si O O O Si O O O O O O O Hf O O Hf O O O Hf Hf O Hf O Hf Hf Hf Hf O Hf O O Hf O O O Hf Hf Hf O O O O O O O O O O O O Hf Hf O Hf Hf O O O Hf O O Hf O O O O O Hf O O O O O O Hf O O Hf O O O O Hf O O Ba Ga Ga Ga O Ga O O Ba O Ga O O Ga O O O", "tags": "0000001010011001100101110011100000010111111100110101001010111010101111111112112222111122112121221122222111122212112212111111212121221221221122221111111111111111111", "positions_angstrom": [[5.554, 1.892, 6.294], [6.562, 4.452, 5.786], [10.26, 9.547, 7.731], [0.335, 1.472, 8.85], [4.855, 10.169, 7.658], [3.696, 0.195, 5.318], [9.446, 4.691, 11.963], [0.95, 10.071, 5.405], [1.364, 8.408, 12.692], [6.982, 8.707, 7.759], [5.445, 3.518, 6.588], [3.791, 1.032, 17.736], [4.602, 1.284, 11.335], [2.313, 3.588, 6.222], [0.058, 5.784, 7.997], [3.462, 7.285, 9.694], [10.215, 6.701, 13.39], [0.138, 5.9, 6.382], [1.889, 1.726, 8.454], [2.93, 0.834, 16.267], [4.656, 7.613, 8.564], [2.333, 6.161, 9.253], [0.394, 8.073, 14.043], [8.186, 3.955, 9.66], [2.177, 0.62, 5.778], [10.296, 10.442, 9.06], [6.34, 7.924, 14.073], [2.311, 0.058, 11.897], [9.369, 2.229, 11.207], [8.821, 9.131, 5.701], [3.919, 3.954, 6.13], [5.776, 3.847, 8.178], [0.394, 7.495, 6.033], [2.238, 0.575, 7.386], [6.264, 9.827, 5.518], [5.642, 0.027, 11.412], [7.304, 8.705, 6.146], [3.025, 1.341, 11.309], [0.761, 5.697, 9.444], [5.608, 5.534, 12.805], [8.805, 0.169, 9.672], [6.133, 5.435, 10.167], [2.714, 8.586, 10.248], [2.91, 3.946, 12.436], [7.601, 5.665, 6.228], [6.919, 4.729, 8.982], [8.588, 0.778, 11.176], [5.212, 9.74, 12.74], [7.612, 5.646, 7.851], [4.007, 4.188, 11.311], [9.173, 5.46, 5.782], [9.153, 10.442, 12.402], [2.057, 3.175, 7.769], [10.387, 9.056, 6.189], [0.497, 9.643, 10.276], [5.102, 0.3, 6.174], [5.056, 5.461, 11.332], [5.566, 8.991, 8.524], [0.411, 4.169, 9.963], [1.652, 9.226, 11.308], [9.459, 3.715, 10.643], [7.103, 7.134, 5.691], [2.371, 4.927, 13.481], [1.957, 2.213, 5.356], [9.612, 6.333, 11.91], [1.336, 4.87, 5.872], [5.657, 9.55, 10.064], [4.135, 6.752, 11.069], [2.353, 2.485, 12.287], [0.088, 6.644, 10.613], [2.743, 1.673, 9.774], [7.0, 0.906, 11.398], [5.009, 2.787, 17.962], [10.167, 1.779, 18.214], [8.484, 7.023, 19.977], [1.432, 7.232, 22.15], [6.659, 6.921, 18.112], [3.972, 0.641, 15.056], [8.432, 5.866, 23.626], [10.182, 4.567, 23.254], [4.934, 1.983, 22.153], [4.934, 5.863, 23.622], [10.297, 5.702, 19.484], [8.289, 1.789, 20.051], [1.397, 3.013, 18.256], [8.512, 8.267, 18.175], [6.68, 9.815, 23.252], [6.685, 4.57, 23.253], [6.332, 4.011, 18.744], [6.809, 0.338, 19.529], [6.68, 8.343, 21.86], [1.45, 4.491, 19.733], [1.431, 1.981, 22.154], [1.429, 6.963, 20.092], [1.431, 8.672, 23.675], [8.43, 0.614, 23.629], [5.041, 8.157, 18.165], [10.322, 0.212, 19.441], [10.18, 9.817, 23.253], [3.183, 3.092, 21.868], [10.182, 3.093, 21.866], [8.429, 8.672, 23.672], [4.935, 3.423, 23.679], [3.042, 7.312, 17.995], [1.638, 9.669, 19.229], [4.892, 6.646, 19.928], [4.988, 1.708, 19.899], [4.928, 0.614, 23.625], [10.182, 8.342, 21.863], [3.182, 8.344, 21.863], [8.024, 3.662, 16.547], [8.431, 7.231, 22.147], [2.996, 5.832, 19.502], [1.273, 7.595, 15.345], [4.931, 7.231, 22.148], [3.183, 4.567, 23.255], [1.605, 1.718, 19.902], [1.433, 5.862, 23.623], [6.721, 9.396, 18.141], [6.852, 5.691, 19.63], [5.483, 5.928, 15.972], [2.018, 2.2, 16.436], [1.256, 8.4, 17.328], [8.596, 4.545, 19.732], [8.433, 3.424, 23.679], [8.562, 9.768, 19.783], [10.179, 5.814, 21.667], [5.027, 8.666, 16.167], [8.432, 1.98, 22.154], [6.975, 1.575, 17.836], [1.431, 3.421, 23.682], [3.174, 0.565, 21.668], [10.353, 4.238, 17.839], [3.182, 5.816, 21.668], [10.178, 0.565, 21.669], [3.241, 0.302, 19.616], [4.932, 8.671, 23.676], [6.679, 0.565, 21.668], [8.543, 3.058, 18.4], [4.736, 9.497, 19.646], [1.429, 0.612, 23.627], [6.684, 5.815, 21.665], [6.685, 3.094, 21.865], [3.18, 9.818, 23.253], [3.439, 4.023, 18.309], [7.78, 5.274, 14.419], [10.063, 4.137, 14.874], [5.364, 9.949, 14.599], [7.136, 6.527, 13.235], [7.298, 1.799, 15.902], [8.943, 1.734, 14.992], [8.804, 0.079, 14.189], [8.236, 7.863, 16.294], [8.161, 6.981, 11.796], [3.718, 7.085, 14.229], [6.995, 0.18, 14.969], [6.578, 7.454, 15.817], [9.962, 9.232, 14.568], [5.656, 2.929, 15.973], [6.614, 4.56, 15.653], [10.302, 7.013, 17.981], [10.082, 9.539, 17.759], [2.111, 9.972, 16.494]]}, "structure_after_r2SCAN": {"cell_angstrom": [10.5, 10.5, 29.0], "elements": "O O O O O O O O O O Si O O Si O Si O Si Si Si O O Si O Si Si O O O O O O O O O Si Si Si Si O O O O Si Si Si Si O O O O O O Si O Si Si Si O Si Si O O O Si O O O O O O O Hf O O Hf O O O Hf Hf O Hf O Hf Hf Hf Hf O Hf O O Hf O O O Hf Hf Hf O O O O O O O O O O O O Hf Hf O Hf Hf O O O Hf O O Hf O O O O O Hf O O O O O O Hf O O Hf O O O O Hf O O Ba Ga Ga Ga O Ga O O Ba O Ga O O Ga O O O", "tags": "0000001010011001100101110011100000010111111100110101001010111010101111111112112222111122112121221122222111122212112212111111212121221221221122221111111111111111111", "positions_angstrom": [[5.554, 1.892, 6.294], [6.562, 4.452, 5.786], [10.26, 9.547, 7.731], [0.335, 1.472, 8.85], [4.855, 10.169, 7.658], [3.696, 0.195, 5.318], [9.7, 4.677, 11.937], [0.95, 10.071, 5.405], [1.657, 8.29, 12.532], [6.982, 8.707, 7.759], [5.445, 3.518, 6.588], [4.374, 1.039, 17.542], [4.669, 1.235, 11.312], [2.313, 3.588, 6.222], [0.058, 5.784, 7.997], [3.469, 7.244, 9.636], [10.383, 6.784, 13.31], [0.138, 5.9, 6.382], [1.889, 1.726, 8.454], [3.539, 0.829, 16.06], [4.656, 7.613, 8.564], [2.432, 6.066, 9.135], [0.751, 8.069, 13.928], [8.175, 3.99, 9.726], [2.177, 0.62, 5.778], [10.296, 10.442, 9.06], [6.872, 7.958, 13.832], [2.374, 0.037, 11.818], [9.4, 2.229, 11.176], [8.821, 9.131, 5.701], [3.919, 3.954, 6.13], [5.776, 3.847, 8.178], [0.394, 7.495, 6.033], [2.238, 0.575, 7.386], [6.264, 9.827, 5.518], [5.727, -0.004, 11.384], [7.304, 8.705, 6.146], [3.094, 1.333, 11.281], [0.864, 5.626, 9.377], [5.734, 5.588, 12.716], [8.801, 0.173, 9.638], [6.119, 5.531, 10.089], [2.735, 8.594, 10.06], [3.065, 3.926, 12.452], [7.601, 5.665, 6.228], [6.919, 4.729, 8.982], [8.644, 0.77, 11.148], [5.372, 9.648, 12.695], [7.612, 5.646, 7.851], [4.115, 4.173, 11.29], [9.173, 5.46, 5.782], [9.305, 10.385, 12.28], [2.057, 3.175, 7.769], [10.387, 9.056, 6.189], [0.526, 9.635, 10.248], [5.102, 0.3, 6.174], [5.084, 5.504, 11.282], [5.566, 8.991, 8.524], [0.443, 4.108, 9.854], [1.747, 9.202, 11.194], [9.52, 3.714, 10.616], [7.103, 7.134, 5.691], [2.593, 4.943, 13.496], [1.957, 2.213, 5.356], [9.837, 6.321, 11.834], [1.336, 4.87, 5.872], [5.717, 9.54, 10.045], [4.088, 6.747, 11.059], [2.482, 2.476, 12.309], [0.348, 6.608, 10.579], [2.77, 1.706, 9.764], [7.069, 0.893, 11.427], [5.653, 2.742, 17.827], [10.861, 1.741, 17.954], [9.223, 6.963, 19.74], [2.175, 7.164, 21.898], [7.417, 6.874, 17.885], [4.605, 0.718, 14.88], [9.175, 5.799, 23.374], [10.926, 4.499, 23.003], [5.678, 1.915, 21.901], [5.678, 5.796, 23.37], [11.0, 5.651, 19.241], [9.048, 1.698, 19.788], [2.069, 2.972, 18.021], [9.205, 8.207, 17.924], [7.424, 9.748, 23.0], [7.428, 4.503, 23.001], [6.964, 3.958, 18.618], [7.511, 0.27, 19.278], [7.424, 8.275, 21.608], [2.146, 4.445, 19.492], [2.174, 1.913, 21.902], [2.152, 6.914, 19.831], [2.174, 8.604, 23.423], [9.173, 0.546, 23.378], [5.754, 8.067, 17.92], [10.976, 0.194, 19.209], [10.923, 9.75, 23.001], [3.926, 3.025, 21.617], [10.926, 3.025, 21.615], [9.172, 8.605, 23.42], [5.679, 3.356, 23.428], [3.739, 7.268, 17.74], [2.304, 9.617, 19.006], [5.614, 6.601, 19.674], [5.694, 1.629, 19.676], [5.672, 0.546, 23.373], [10.926, 8.275, 21.611], [3.925, 8.276, 21.611], [8.578, 3.795, 16.421], [9.175, 7.163, 21.896], [3.71, 5.784, 19.25], [1.685, 7.556, 15.173], [5.674, 7.164, 21.896], [3.926, 4.499, 23.003], [2.3, 1.665, 19.669], [2.176, 5.795, 23.371], [7.425, 9.349, 17.886], [7.574, 5.641, 19.395], [6.043, 6.039, 15.866], [2.617, 2.176, 16.193], [1.918, 8.376, 17.154], [9.307, 4.48, 19.49], [9.176, 3.356, 23.428], [9.25, 9.69, 19.546], [10.923, 5.747, 21.416], [5.664, 8.699, 15.98], [9.176, 1.913, 21.903], [7.635, 1.55, 17.618], [2.175, 3.353, 23.431], [3.918, 0.498, 21.416], [11.039, 4.199, 17.588], [3.925, 5.748, 21.417], [10.921, 0.497, 21.418], [3.917, 0.222, 19.383], [5.675, 8.604, 23.424], [7.422, 0.498, 21.417], [9.235, 3.019, 18.147], [5.425, 9.438, 19.361], [2.172, 0.545, 23.375], [7.427, 5.748, 21.413], [7.428, 3.026, 21.614], [3.924, 9.751, 23.001], [4.116, 4.002, 18.077], [8.096, 5.201, 14.149], [10.52, 4.261, 14.726], [5.891, 9.923, 14.46], [7.375, 6.429, 12.996], [7.801, 1.818, 15.696], [9.435, 1.81, 14.828], [9.289, 0.127, 14.072], [8.915, 7.809, 16.018], [8.377, 6.882, 11.551], [4.131, 7.165, 14.196], [7.51, 0.182, 14.812], [7.239, 7.484, 15.541], [10.551, 9.395, 14.416], [6.227, 2.939, 15.837], [7.1, 4.601, 15.556], [10.981, 6.973, 17.747], [10.76, 9.513, 17.528], [2.798, 9.909, 16.25]]}, "run_times": ["melt and quench of 2 cells with the learned potential PET-MAD, 64 runs (163 atoms): 2,168 to 7,586 s each on 4 vCPUs (AMD EPYC, Intel Xeon).", "r²SCAN relaxation, 128 runs (163 atoms): 116 to 710 s each on 16 vCPUs (AMD EPYC, Intel Xeon).", "HSE06 single point, 4 runs (163 atoms): 454 to 679 s each on 16 vCPUs (AMD EPYC)."]}